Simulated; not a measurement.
{"formula": "Y4MgAg2Zn", "space_group": "R-3m", "property": "orbital make-up of the electronic states", "method": {"name": "r²SCAN, with Löwdin's projections of the states", "program": "our DFT code", "known_error": "In our tests on 61 crystals, our DFT code and VASP agreed within 0.05 eV on a centre and 1 point on a share nine times in ten, but another choice of orbitals often changes a share by 10 to 60% of itself, and typically moves a centre by 0.1 eV, or by 0.3 for an early metal's d and 0.7 for a metal's p."}, "notes": ["Our DFT code projects the states on free atoms' orbitals, made orthogonal by Löwdin's method, and our own script averages over energy, so counts and shares are approximate.", "A shell's centre is the mean energy of the middle 80% of its filled states, over all its element's atoms, and its marks are the means around their 10% and 90% points. Its count includes its share of the bonds, so a formally empty shell has one too.", "In our tests against measurement (in arXiv:1505.05245 and arXiv:2007.11150), r²SCAN put the d states of Zn and Cd 1.6 to 3.2 eV too high.", "Energies are from the Fermi level, and states are counted down to −12 eV, or −17 for Y 4d and Zn 3d. A shell may have gaps between its marks, so its centre is a mean and needn't be a level. Weight in a distant band can pull a mark far out, and the centre too.", "Densities of states are of both spins, and are converged to about 5%, except beside narrow peaks and in dips. Those at the Fermi level are averaged over about 0.1 eV, so beside a steep edge they take in its tail.", "The rest of the states lies in shells that aren't named, such as most elements' outer s, or in no orbital, as between the atoms. Most metals' empty p shells aren't projected on, so their neighbours' counts and shares take in part of that weight.", "The d shell of Y is wide enough to take in part of the neighbours' states, so its weight in the filled states and at the Fermi level can be too high."], "values": {"filled_shells": {"Y 4d": {"electrons_per_atom": 2.3, "centre_eV": -1.62, "lower_mark_eV": -4.5, "upper_mark_eV": -0.2}, "Ag 4d": {"electrons_per_atom": 9.7, "centre_eV": -5.09, "lower_mark_eV": -5.3, "upper_mark_eV": -4.8}, "Zn 3d": {"electrons_per_atom": 9.9, "centre_eV": -7.25, "lower_mark_eV": -7.3, "upper_mark_eV": -7.2}}, "states_at_the_fermi_level_per_eV_per_atom": 0.84, "mean_states_per_eV_per_atom_in_ranges_from_the_fermi_level": {"−1.5 to 0 eV": 0.69, "−0.3 to 0 eV": 0.69, "0 to 0.3 eV": 0.98, "0 to 1.5 eV": 0.84}, "shares_at_the_fermi_level_percent": {"Y 4d": 68, "Ag 4d": 2, "the rest": 30}, "states_at_the_fermi_level_per_eV_per_atom_of_its_element": {"Y 4d": 1.13, "Ag 4d": 0.08, "Zn 3d": 0.012}}, "structure": {"cell": {"a": 5.173, "c": 25.323}, "sites": [["Y", "6c", 0, 0, 0.1307], ["Y", "6c", 0, 0, 0.3812], ["Mg", "3a", 0, 0, 0], ["Ag", "6c", 0, 0, 0.2574], ["Zn", "3b", 0, 0, 0.5]], "relaxed_in": "r²SCAN", "starting_structure": "a calculated one from the Alexandria database"}, "ground_state": {"method": "r²SCAN", "program": "our DFT code", "energy_above_hull_meV_per_atom": 25, "magnetic_order": "none"}, "notes_on_the_results": {"notes": ["Within 1.5 eV of the Fermi level the density of states, per eV and atom and averaged over about 0.1 eV, is highest (1.29) at +0.40 eV. It stays above half of that from −0.18 to +0.62 eV. Within 1.5 eV of the Fermi level it is lowest (0.25) at +0.90 eV."]}, "run_times": {"this_property": ["Our DFT code, r²SCAN single point with density of states (8 atoms, 8×8×8 k-mesh, 15×15×15 k-mesh for the density of states): 26 s on 16 vCPUs (AMD EPYC)."]}}